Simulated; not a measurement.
{"formula": "Ta3Sb", "space_group": "Pm-3n", "property": "surface energy and work function", "of": {"face": "(1 1 0)", "terminations": ["Sb, with Ta at 0.93 Å beneath it as cut", "Ta, with Ta at 0.93 Å and Ta at 1.86 Å beneath it as cut"]}, "method": {"name": "r²SCAN on a slab", "program": "dft", "known_error": "In our r²SCAN tests, work functions were 0.2 eV too low on average and up to 0.7 (37 faces of 16 crystals), and five elements' mean surface energies within 21% of measurement; compounds' are untested."}, "notes": ["The surface stress is rough: in our test on one face of a metal, it went from 0.8 to 1.9 N/m with the mesh and the thickness.", "The slab's two sides differ, so its energy and stress are their means, and any pair of numbers is in the order of the terminations.", "The slab is bare and stoichiometric. A learned potential (PET-OMat) chose its cut and starting positions, from which r²SCAN relaxed it, with its middle held. A reconstruction may have been missed, and no other thickness was tried.", "The values leave out spin–orbit coupling."], "values": {"mean_surface_energy_J_per_m2": 2.08, "work_function_eV": [4.37, 3.55], "mean_tensile_surface_stress_averaged_over_directions_N_per_m": 3.3, "outer_atoms_move_out_from_slab_middle_A": [{"Sb": -0.04}, {"Ta": -0.14}]}, "structure": {"cell": {"a": 5.27}, "sites": [["Ta", "6c", 0.25, 0, 0.5], ["Sb", "2a", 0, 0, 0]], "relaxed_in": "r²SCAN", "starting_structure": "a measured one from the Crystallography Open Database", "slab": {"atoms": 24, "thickness_A": 11.2, "surface_cell": {"a": 5.27, "b": 7.45, "gamma": 90.0}}}, "ground_state": {"method": "r²SCAN", "program": "dft", "energy_above_hull_meV_per_atom": 0, "magnetic_order": "none"}, "notes_on_the_results": {"notes": ["The cut breaks 30.6 Ta–Sb (2.95 Å) and 25.5 Ta–Ta (2.63 to 3.23 Å) bonds per nm², for the two new faces together.", "Another cut of this face gives 2.08 J/m²."]}, "run_times": {"this_property": ["The learned potential PET-OMat, first guess at the structure, which DFT may not use (8 atoms): 8 s on 4 vCPUs (AMD EPYC).", "The learned potential PET-OMat, screening and relaxations of candidate slabs, 3 runs (at most 112 atoms): from 52 s (1 face) to 1.9 min (8 faces) on 16 vCPUs, summing to 3.9 min.", "r²SCAN relaxation in a fixed cell, 5 runs (cell with vacuum): from 31 s (24 atoms, 35 k-points, 6 steps) to 1.9 min (40 atoms, 20 k-points, 7 steps) on 16 vCPUs, summing to 4.7 min.", "r²SCAN single point (40 atoms, 48 k-points, cell with vacuum): 4 s on one H100 GPU.", "r²SCAN single point, 4 runs: from 22 s (8 atoms, 1,573 k-points) to 2.0 min (8 atoms, 1,488 k-points) on 4 vCPUs, summing to 3.9 min.", "r²SCAN single point, 4 runs (cell with vacuum): from 32 s (24 atoms, 88 k-points) to 55 s (48 atoms, 64 k-points) on 16 vCPUs (AMD EPYC), summing to 2.9 min.", "Together these used 3.3 vCPU-hours and 4 s of an H100.", "These runs were for 5 cuts of its faces together."]}}